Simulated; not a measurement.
{"formula": "Ca2Sb2S5", "space_group": "P2_1/c", "property": "surface energy and band edges", "of": {"face": "(1 0 -1)", "termination": "Sb2S, with S at 0.43 Å beneath it as cut"}, "method": {"name": "r²SCAN+rVV10 on a slab, with HSE06 for the band edges that are marked so", "program": "dft", "known_error": "In our tests on ten faces, ionisation energies were on average 0.4 eV off in HSE06 and 0.8 in r²SCAN, and up to 1.1 and 1.7 too low (MgO), and seven faces' affinities 0.3 and 0.4 eV off on average, and up to 0.9 and 1.2; the surface energy is untested."}, "notes": ["The band edges are the crystal's own, and leave out the face's states in the gap.", "The slab is bare and stoichiometric. A learned potential (PET-OMat) chose its cut and starting positions, from which r²SCAN+rVV10 relaxed it, with its middle held. A reconstruction may have been missed.", "The values leave out spin–orbit coupling.", "The remaining notes are on the crystal's structure and ground state.", "The gap in r²SCAN+rVV10 is typically 20 to 30% too narrow, by our tests."], "caution": "Some of these results are doubtful; see the notes after them.", "values": {"surface_energy_J_per_m2": 0.63, "ionisation_energy_eV": 5.53, "electron_affinity_eV": 3.78, "ionisation_energy_hse06_eV": 5.69, "electron_affinity_hse06_eV": 3.55, "gap_at_face_eV": 0.78, "filled_surface_states_above_valence_top_eV": 0.45, "empty_surface_states_below_conduction_bottom_eV": 0.53, "tensile_surface_stress_averaged_over_directions_N_per_m": 0.5, "outer_atoms_move_out_from_slab_middle_A": {"Sb": -0.41, "S": -0.1}}, "structure": {"cell": {"a": 15.04, "b": 5.689, "c": 11.33, "beta": 111.17}, "sites": [["Ca", "4e", 0.1059, 0.2211, 0.3068], ["Ca", "4e", 0.3342, 0.231, 0.1672], ["Sb", "4e", 0.124, 0.7421, 0.5721], ["Sb", "4e", 0.3846, 0.6596, 0.9467], ["S", "4e", 0.0976, 0.7225, 0.2754], ["S", "4e", 0.1209, 0.191, 0.0633], ["S", "4e", 0.2983, 0.7309, 0.1581], ["S", "4e", 0.3044, 0.2206, 0.4033], ["S", "4e", 0.4998, 0.0111, 0.6534]], "relaxed_in": "r²SCAN+rVV10", "starting_structure": "a measured one from the Crystallography Open Database", "slab": {"atoms": 72, "thickness_A": 20.9, "surface_cell": {"a": 5.69, "b": 15.22, "gamma": 90.0}}}, "ground_state": {"method": "r²SCAN+rVV10", "program": "dft", "energy_above_hull_meV_per_atom": 1, "magnetic_order": "none"}, "notes_on_the_results": {"notes": ["The final run, on a finer mesh than the relaxation's, leaves forces of up to 0.12 eV/Å, so the moves are rough.", "The cut breaks 4.6 Ca–S (2.85 to 2.87 Å) and 4.6 Sb–S (2.48 to 2.54 Å) bonds per nm², besides 2.3 Sb–S (3.11 Å) contacts, for the two new faces together.", "Another cut of this face gives 0.54 J/m²."]}, "run_times": {"this_property": ["The learned potential PET-OMat, first guess at the structure, which DFT may not use (36 atoms): 17 s on 4 vCPUs (AMD EPYC).", "The learned potential PET-OMat, screening and relaxations of candidate slabs, 3 runs (at most 128 atoms): from 42 s (1 face) to 5.6 min (16 faces) on 16 vCPUs (Intel Xeon), summing to 7.2 min.", "r²SCAN+rVV10 relaxation in a fixed cell, 8 runs (6 k-points, cell with vacuum): from 28 s (72 atoms, 7 steps) to 42 s (36 atoms, 7 steps) on 16 vCPUs, summing to 5.0 min.", "r²SCAN+rVV10 single point, 14 runs: from 8 s (36 atoms, 24 k-points) to 86 s (72 atoms, 8 k-points, cell with vacuum) on 16 vCPUs, summing to 6.8 min.", "r²SCAN+rVV10 single point (36 atoms, 3 k-points, cell with vacuum): 39 s on 4 vCPUs (Intel Xeon).", "r²SCAN+rVV10 single point with band energies, 6 runs: from 11 s (36 atoms, 12 k-points, bands at 1 k-point) to 1.9 min (72 atoms, 8 k-points, bands at 22 k-points, cell with vacuum) on 16 vCPUs, summing to 5.5 min.", "HSE06 single point with band energies (36 atoms, 12 k-points, bands at 2 k-points): 29 s on 32 vCPUs (AMD EPYC).", "HSE06 single point, 4 runs (36 atoms, cell with vacuum): from 43 s (3 k-points) to 1.7 min (6 k-points) on 16 vCPUs, summing to 4.1 min.", "Together these used 7.9 vCPU-hours.", "These runs were for 4 cuts of its faces together."]}}